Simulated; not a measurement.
{"title": "The resistivity that dilute Ga adds to Al", "method": "Plane-wave PAW DFT in our DFT code, at 570 eV with a Fermi–Dirac smearing of 0.1 eV. In a small cell of 64 sites, r²SCAN relaxed each defect from one or more shaken starts with no symmetry, and the lowest end was searched for lower electronic and magnetic states in each functional but LAK, which is run without spin, and only where r²SCAN finds no moment. A moment that gains under 0.01 eV is dropped. That form, and up to two within 0.2 eV of it, were then relaxed with their symmetry held in a large cell of 216 sites at the crystal's own lattice, which chose between them. The resistivity is that of a lone defect in the infinite metal, to all orders in the large cell's self-consistent potential (on 4×4×4 k-points), and is averaged over its equivalent sites and orientations. One at.% is one defect for each 100 of the crystal's atoms. PBEsol, RPBE and LAK take the same structure, scaled to their own volume of the crystal. It's the cold, dilute limit, with no phonons, clusters or Kondo effect, and with no spin–orbit coupling unless that is named.", "our tests": "In our r²SCAN tests on about ten symmetric defects in six good metals, a denser mesh or a smearing of 0.04 eV changed the resistivity by at most 2%, and a cell of half the size by at most 4% (or 5% for one very weak scatterer). On 28 impurities' places, about twice as many fresh starts of the same kinds found nothing lower by more than about 0.01 eV, but other kinds of start often did. The functionals' spread is no bound on the error. Where H, B, C, N, O, F, P, S, Cl or Ar stands for a host atom, it was also searched from farther off that site. That found a lower form or pair at about one site in five, as their records say. Other guests had that search only in a few roomy hosts. About 600 of the searched sites also had a wider search in VASP, which led to a still lower form or pair at about 4% of them, so some of the rest probably have one too.", "lab check": "This method passed its lab check on elemental metals. The main method differed from the measured residual resistivities of 67 solutes and vacancies, in 12 elemental metals, by 30% on average, where our limit for passing is 35%. The 6 vacancies were off by a factor of 1.6 on average (5 too high), and the 12 solutes in cobalt by a factor of 1.6 on average (11 too low). The worst was a magnetic solute, too low by a factor of 4.9 in r²SCAN, but within a quarter in three other functionals. The main method differed from 6 less certain values, among them Ru's only two, by a factor of 2.3 on average. We found no measurement for Rh, Ir or a compound.", "host": {"formula": "Al", "structure": "fcc", "space group": "Fm-3m (225)", "a, b and c in r²SCAN, Å": [3.995, 3.995, 3.995]}, "defects": [{"defect": "Ga on the Al site", "the added resistivity in the dilute limit, in µΩ·cm per at.%, as a mean over directions": {"r²SCAN": 0.245, "PBEsol": 0.208, "RPBE": 0.196, "LAK": 0.203}, "the methods' range, as % of their mean": 23, "that resistivity from the small cell, in r²SCAN": {"relaxed": 0.244, "with the host's atoms left on their sites": 0.234}, "the relaxed defect, in r²SCAN": {"nearest atoms' distances from it, Å (and those of their sites in the perfect crystal)": ["12 Al at 2.83 (2.83)"], "largest move of a host atom, Å": 0.01, "swelling of the crystal at a fixed number of sites, Å³, from the stress": 0.9}, "search": {"starts": 1}}], "series": ["The resistivity of Ga in place of an atom in conductors for wiring", "The resistivity of foreign atoms on the Al site of Al"], "structures, in r²SCAN": {"crystal": {"primitive vectors, Å": [[0.0, 1.9977, 1.9977], [1.9977, 0.0, 1.9977], [1.9977, 1.9977, 0.0]], "atoms, Å": ["Al 0 0 0"], "supercell, in primitive vectors": [[6, 0, 0], [0, 6, 0], [0, 0, 6]]}, "Ga on the Al site": {"place in the crystal, Å": [0.0, 0.0, 0.0], "nearest atoms, from there": ["Ga 0 0 0", "Al 2.004 2.004 0", "Al -2.004 -2.004 0", "Al 2.004 0 2.004", "Al 0 -2.004 2.004", "Al -2.004 0 -2.004", "Al 0 2.004 -2.004", "Al 0 2.004 2.004", "Al -2.004 0 2.004", "Al -2.004 2.004 0", "Al 0 -2.004 -2.004", "Al 2.004 0 -2.004", "Al 2.004 -2.004 0", "Al 0 0 3.992", "Al 0 3.992 0", "Al -3.992 0 0", "Al 3.992 0 0", "Al 0 -3.992 0", "Al 0 0 -3.992"]}}, "run_times": ["r²SCAN relaxation of the perfect crystal in our DFT code (1 atoms): 3 s on 8 vCPUs (AMD EPYC).", "r²SCAN relaxations from several starts, without symmetry, in our DFT code (64 atoms): 140 s on 16 vCPUs (Intel Xeon 6975P-C).", "r²SCAN search for lower electronic states in our DFT code (64 atoms): 65 s on 16 vCPUs (AMD EPYC).", "PBEsol stresses of the perfect crystal, for its volume, in our DFT code (1 atoms): 5 s on 8 vCPUs (AMD EPYC).", "PBEsol search for lower electronic states in our DFT code (64 atoms): 32 s on 16 vCPUs (AMD EPYC).", "RPBE stresses of the perfect crystal, for its volume, in our DFT code (1 atoms): 6 s on 8 vCPUs (AMD EPYC).", "RPBE search for lower electronic states in our DFT code (64 atoms): 61 s on 16 vCPUs (Intel Xeon).", "r²SCAN relaxation in our DFT code (216 atoms): 28 s on 16 vCPUs (AMD EPYC).", "r²SCAN residual resistivity in our DFT code, 3 runs (64 to 216 atoms): 31 to 160 s each on 16 vCPUs (AMD EPYC, Intel Xeon).", "PBEsol residual resistivity in our DFT code (216 atoms): 99 s on 16 vCPUs (AMD EPYC).", "RPBE residual resistivity in our DFT code (216 atoms): 265 s on 16 vCPUs (Intel Xeon).", "LAK stresses of the perfect crystal, for its volume, in our DFT code (1 atoms): 6 s on 8 vCPUs (AMD EPYC).", "LAK residual resistivity in our DFT code (216 atoms): 408 s on 16 vCPUs (Intel Xeon).", "r²SCAN single point on the perfect supercell in our DFT code, 2 runs (64 to 216 atoms): 6 to 13 s each on 16 vCPUs (AMD EPYC).", "PBEsol single point on the perfect supercell in our DFT code (216 atoms): 13 s on 16 vCPUs (AMD EPYC).", "RPBE single point on the perfect supercell in our DFT code (216 atoms): 14 s on 16 vCPUs (AMD EPYC).", "r²SCAN stresses of the perfect crystal, for its volume, in our DFT code (1 atoms): 4 s on 8 vCPUs (AMD EPYC)."]}